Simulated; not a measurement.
{"formula": "Sr2ZnSnSe5", "space_group": "Cmc2_1", "property": "Bader charges", "method": {"name": "r²SCAN+rVV10, with Bader's analysis of the density", "program": "our DFT code", "known_error": "In our tests on over 100 crystals, our DFT code's and VASP's mean charges of an element differed by 0.01 e in the median, and by about 0.3 e at most, in perchlorates, where our DFT code's match a calculation with all the electrons."}, "notes": ["Sites are numbered by element in the order of the structure's list, and are given only where an element's atoms differ by 0.05 e or more.", "A Bader charge is not an oxidation state: in a salt it's usually smaller, and in an alloy it also counts how the atoms share the space.", "Our own script averages the atoms' charges, and gives any maximum of the density on a bond between two like atoms of a non-metal or metalloid to those atoms.", "The values leave out spin–orbit coupling."], "caution": "The crystal's structure or ground state is in some doubt; see the notes after the results.", "structure": {"cell": {"a": 4.078, "b": 18.066, "c": 12.714}, "sites": [["Sr", "4a", 0, 0.1036, 0], ["Sr", "4a", 0, 0.125, 0.3714], ["Zn", "4a", 0, 0.4392, 0.2437], ["Sn", "4a", 0, 0.2156, 0.6572], ["Se", "4a", 0, 0.0648, 0.6367], ["Se", "4a", 0, 0.2767, 1.0108], ["Se", "4a", 0, 0.3005, 0.3049], ["Se", "4a", 0, 0.3604, 0.6804], ["Se", "4a", 0, 0.4977, 0.9066]], "relaxed_in": "r²SCAN+rVV10", "starting_structure": "a calculated one from the Alexandria database"}, "values": {"mean_charges_e": {"Sr": 1.52, "Zn": 0.78, "Sn": 1.36, "Se": -1.04}, "charges_of_unlike_sites_e": {"Se1": -0.88, "Se2": -1.01, "Se3": -0.95, "Se4": -1.13, "Se5": -1.22}, "mean_basin_volumes_Å3": {"Sr": 19.3, "Zn": 14.4, "Sn": 17.4, "Se": 32.8}}, "ground_state": {"method": "r²SCAN+rVV10", "program": "our DFT code", "energy_above_hull_meV_per_atom": 37, "magnetic_order": "none"}, "notes_on_the_results": {"notes": ["The remaining notes are on the crystal's structure and ground state.", "In r²SCAN+rVV10, a gap as narrow as this crystal's is often half the real one, or less."]}, "run_times": {"this_property": ["Our DFT code, r²SCAN+rVV10 single point with Bader charges (18 atoms, 80 k-points): 31 s on 16 vCPUs (AMD EPYC)."]}}